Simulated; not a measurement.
{"formula": "YPaPu2N4", "space_group": "P2/m", "property": "magnetic ground state among collinear orders", "method": {"name": "r²SCAN", "program": "dft", "known_error": "On compounds of Ce, Yb and the actinides in our tests, it told rightly whether a magnet has a net moment or is an antiferromagnet in 29 of 41, and gave moments to 30 of 43 that have no magnetic order."}, "notes": ["The moments are spins alone, and a site's is that within a sphere whose radius is about 0.4 of its atom's shortest bond.", "A label such as Pu1 counts that element's sites, in the structure's order.", "The values with spin–orbit coupling rest on a further run, with no atom moved and the spins started along c. All the others leave it out. A small change in an actinide's spin doesn't show that the coupling matters little.", "Few compounds of Pa have been made, so a missing competing phase is likelier than usual.", "A partly filled 5f shell has several states in r²SCAN, and a calculation can end in one that is up to 0.1 eV per atom above the lowest, with another gap and another ranking of the magnetic orders. In our tests, r²SCAN's volumes for metals with moments on plutonium ran from 6% too small to 10% too large.", "The moments on plutonium are the spins alone, without the orbital moment, which opposes the spin and is usually as large or larger. The real moments on plutonium, and their order, may be quite different, and in many such metals they vanish. With five 5f electrons plutonium's real moment is about 1 μB at most, and with six it is zero, so a larger spin here doesn't mean a larger real moment.", "The fillings of the 5f orbitals in these states weren't compared, so some of the difference between them may not be a coupling of the spins.", "DFT can miss strong correlation in the 5f bands of protactinium and plutonium, so the real states at the Fermi level may be quite different.", "r²SCAN can give a metal moments that are too large, or that the real one lacks, and can choose the wrong order."], "caution": "Some of these results are doubtful; see the notes after them.", "structure": {"cell": {"a": 6.099, "b": 3.511, "c": 6.025, "beta": 109.19}, "sites": [["Y", "1a", 0, 0, 0], ["Pa", "1f", 0, 0.5, 0.5], ["Pu", "1e", 0.5, 0.5, 0], ["Pu", "1g", 0.5, 0, 0.5], ["N", "2m", 0.2253, 0, 0.7346], ["N", "2n", 0.2316, 0.5, 0.2557]], "relaxed_in": "r²SCAN", "starting_structure": "a calculated one from the Alexandria database"}, "values": {"magnetic_order": "antiferromagnetic", "kind_of_order_is_decided_in_this_method": true, "net_moment_μB_per_formula_unit": 0.0, "site_moments_μB": {"Pu1": [4.64, -4.64], "Pu2": [4.45, -4.45], "N1": [0.11, -0.11], "N2": [0.12, -0.12]}, "with_spin_orbit": {"sizes_of_spin_moments_μB": {"Pu": {"from": 4.24, "to": 4.44}}}, "without_it_on_the_same_k_points": {"sizes_of_spin_moments_μB": {"Pu": {"from": 4.45, "to": 4.65}}}, "list_of_orders": [{"order": "the ground state's order (spins opposed in none of the Pu1–Pu2 pairs at 3.48 Å, none of the Pu2–Pu2 pairs at 3.51 Å and all of the Pu1–Pu1 pairs at 6.12 Å)", "energy_meV_per_magnetic_atom": -59}, {"order": "parallel spins", "energy_meV_per_magnetic_atom": 0}, {"order": "spins opposed in half of the Pu1–Pu2 pairs at 3.48 Å, none of the Pu2–Pu2 pairs at 3.51 Å and all of the Pu1–Pu1 pairs at 6.12 Å", "energy_meV_per_magnetic_atom": 52}, {"order": "spins opposed in all of the Pu1–Pu2 pairs at 3.48 Å, none of the Pu2–Pu2 pairs at 3.51 Å and all of the Pu1–Pu1 pairs at 6.12 Å", "energy_meV_per_magnetic_atom": 138}]}, "ground_state": {"method": "r²SCAN", "program": "dft", "energy_above_hull_meV_per_atom": 0}, "notes_on_the_results": {"notes": ["By their coarse meshes of k-points, the list's energies can be several meV off.", "Spins are parallel out to 6.07 Å, and opposed in all of the Pu1–Pu1 pairs at 6.10 Å and in all of the Pu2–Pu2 pairs at 6.10 Å. The spins form alternating (100) layers, 5.8 Å apart.", "This is the lowest state found from 12 collinear starts. The list's distances and energies, per Pu, are from rougher runs with fewer k-points, on the structure relaxed from parallel spins. With the two compared states relaxed and with the full k-points, this state lies 58 meV per Pu below parallel spins. The list leaves out further states, from +54 up.", "The ground state's bands, in r²SCAN, touch or overlap only slightly, and that functional can close a real gap.", "Spin–orbit coupling takes the ground state's density of states at the Fermi level from 0.17 to 0.26 per eV per atom."]}}